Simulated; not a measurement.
{"formula": "Zr6RuPd", "space_group": "I4/mmm", "property": "Mössbauer parameters", "of": {"nucleus": "99Ru"}, "method": {"name": "r²SCAN", "program": "dft", "known_error": "In our tests its isomer shifts missed 11 measured ones by 0.06 mm/s on average, of a range of 1.9."}, "notes": ["The parameters are for atoms at rest. Velocities are for the γ ray of 89.4 keV. The coupling is eQVzz, for the excited level's tabulated quadrupole moment Q of +231 mb (Stone, IAEA, INDC(NDS)-0833, 2021).", "The isomer shift is against Ru metal, from the density at the nucleus by a straight line that is fitted to the measured shifts of 11 sites. Four of those are complex ions, which we calculated in salts of our own choice. We haven't compared this nucleus's calculated couplings with measured ones."], "values": {"sites": {"Ru": {"isomer_shift_mm_per_s": 0.12, "quadrupole_coupling_mm_per_s": -0.54, "Vzz_1e21_V_per_m2": -6.95, "asymmetry": 0, "Vzz_axis": "along c"}}}, "structure": {"cell": {"a": 4.681, "c": 14.931}, "sites": [["Zr", "4e", 0, 0, 0.2485], ["Zr", "8g", 0, 0.5, 0.1095], ["Ru", "2a", 0, 0, 0], ["Pd", "2b", 0, 0, 0.5]], "relaxed_in": "r²SCAN", "starting_structure": "a calculated one from the Alexandria database"}, "ground_state": {"method": "r²SCAN", "program": "dft", "energy_above_hull_meV_per_atom": 45, "magnetic_order": "none"}, "notes_on_the_results": {"notes": ["By Löwdin's projections, Ru's d orbitals hold 7.47 electrons, and dxy + dx²−y² − (dxz + dyz)/2 − dz² is −0.02, with z along the axis of Vzz. These counts move charge from anions to cations, so they compare only between sites with like neighbours, and to about 0.03 electron. A positive imbalance makes Vzz more positive, but uneven p orbitals, which aren't counted, often outweigh it."]}, "run_times": {"this_property": ["r²SCAN single point with electric field gradients (8 atoms, 2,700 k-points): 13 s on 16 vCPUs (AMD EPYC).", "r²SCAN single point with electric field gradients (8 atoms, 1,125 k-points): 20 s on 4 vCPUs (AMD EPYC).", "r²SCAN single point (8 atoms, 576 k-points): 18 s on 4 vCPUs (AMD EPYC).", "Together these used 6.0 vCPU-minutes."]}}